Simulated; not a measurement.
{"formula": "Ba2SrLaO4", "space_group": "P2/m", "property": "optical response and colour of a metal", "method": {"name": "r²SCAN", "program": "dft", "known_error": "In our tests on 21 metals, its reflectance near 633 nm missed the measured one by 4 percentage points in the median, but by 19 to 28 in copper, TiN and AuAl₂, and in an earlier test by 38 in VN."}, "notes": ["The spectrum is that of independent particles, without local fields or spin–orbit coupling. The free electrons' damping isn't calculated, but taken as 0.1 eV. The transitions between bands are smeared by 0.1 eV, and their lifetimes, which would smooth peaks and dips, are left out.", "A reflectance is a flat surface's at normal incidence, and the colour is that of its mirror reflection in daylight. They and ε are means over polarisations. The film is free-standing and has that mean ε, and the sunlight is AM1.5G. The sphere is far smaller than the wavelength, and a value for a range is a mean over photon energy. The dip is the lowest clear local minimum from 390 to 750 nm, and its place is only rough.", "r²SCAN misplaces the f levels of La, so the transitions from or to them are unreliable.", "The lowest plasmon is taken as the first energy at which ε₁ rises through zero with an ε₂ under 2, or under 5 if that zero is sharp. The strongest peak of energy loss can lie far higher."], "structure": {"cell": {"a": 6.453, "b": 3.745, "c": 6.625, "beta": 108.87}, "sites": [["Ba", "1a", 0, 0, 0], ["Ba", "1e", 0.5, 0.5, 0], ["Sr", "1f", 0, 0.5, 0.5], ["La", "1g", 0.5, 0, 0.5], ["O", "2m", 0.2507, 0, 0.7188], ["O", "2n", 0.2703, 0.5, 0.2861]], "relaxed_in": "r²SCAN", "starting_structure": "a calculated one from the Alexandria database"}, "values": {"unscreened_plasma_energy_of_free_electrons_eV": 3.61, "least_unscreened_plasma_energy_over_polarisations_eV": 3.21, "polarisation_of_plasmon_and_onset": "in the direction in which the crystal conducts best", "lowest_plasmon_eV": 1.92, "interband_onset_eV": 4.9, "width_of_clear_window_above_plasmon_eV": 2.98, "reflectance_percent": {"450 nm": 5, "550 nm": 2, "633 nm": 13, "650 nm": 20}, "permittivity_at_633_nm": {"ε1": 0.48, "ε2": 0.85}, "dip_in_reflectance": {"wavelength_nm": 550, "reflectance_percent": 2}, "interband_ε2": {"0.5 eV": 0.15, "0.75 eV": 1.7, "1 eV": 0.4, "1.25 eV": 0.34, "1.5 eV": 0.65, "2 eV": 0.65, "3 eV": 0.34, "5 eV": 1.2}, "colour_CIELAB": {"L*": 23, "a*": 28, "b*": -3, "C*": 28}, "sunlight_absorbed_by_an_opaque_piece_percent": 59, "daylight_through_a_10_nm_film_percent": 93, "width_of_hyperbolic_range_eV": 0.0, "absorption_of_a_small_sphere_in_water_um2_per_um3": {"400 to 700 nm": 5.9, "700 to 1350 nm": 40}, "mean_interband_ε2_from_800_to_2500_nm": 0.69}, "ground_state": {"method": "r²SCAN", "program": "dft", "energy_above_hull_meV_per_atom": 41, "magnetic_order": "none"}, "notes_on_the_results": {"notes": ["The free electrons' plasma energy is 3.61 eV (3.8 along b, 3.7 nearly perpendicular to the bc plane and 3.2 at 5° from c). The plasmon is given for light polarised in the direction in which the crystal conducts best. With the transitions between bands, the lowest plasmon lies at 1.92 eV, where that polarisation's ε₁ rises through zero and ε₂, with the free electrons' part, is 0.50.", "Up to 8 eV, the mean ε₂ of the transitions between bands has local peaks of 1.9 at 0.7 eV and 0.76 at 1.8 eV. For light polarised in the direction in which the crystal conducts best, the ε₂ of the transitions between bands first reaches 1 at 4.90 eV. It stays under 1 from the plasmon up to 4.90 eV, which is a clear window of 2.98 eV.", "At 633 nm, depending on the polarisation, the reflectance runs from 9 to 17%, a contrast of 9 points by the unrounded values.", "Between 0.5 and 5 eV, a small sphere of it in water absorbs with its most prominent peak at 1.39 eV, where its cross-section for each volume is 112 μm² per μm³ and ε is −3.4 + 0.80i for the polarisation that absorbs most. The sphere's plasmon needs ε₁ near −3.5 and a small ε₂.", "From 1.44 eV to 1.94 eV, ε₁ is negative for one polarisation and positive for another. But to count as hyperbolic it has to be larger in size than ε₂ in both, and no such range is 0.05 eV wide. Within that stretch it comes nearest at 1.85 eV, where ε is −0.42 + 0.57i at 9° from a and 1.2 + 1.7i nearly perpendicular to the ab plane."]}, "run_times": {"this_property": ["r²SCAN single point with independent-particle optics (8 atoms, 384 k-points, 192-point k-mesh for the optics, 106 bands, k·p interpolation between the k-points): 49 s on 4 vCPUs (AMD EPYC)."]}}